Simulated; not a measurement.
{"formula": "Hf5Si3", "space_group": "I4/mcm", "property": "optical response and colour of a metal", "method": {"name": "r²SCAN", "program": "dft", "known_error": "In our tests on 21 metals, its reflectance near 633 nm missed the measured one by 4 percentage points in the median, but by 19 to 28 in copper, TiN and AuAl₂, and in an earlier test by 38 in VN."}, "notes": ["The spectrum is that of independent particles, without local fields or spin–orbit coupling. The free electrons' damping isn't calculated, but taken as 0.1 eV. The transitions between bands are smeared by 0.1 eV, and their lifetimes, which would smooth peaks and dips, are left out.", "A reflectance is a flat surface's at normal incidence, and the colour is that of its mirror reflection in daylight. They and ε are means over polarisations. The film is free-standing and has that mean ε, and the sunlight is AM1.5G. The sphere is far smaller than the wavelength, and a value for a range is a mean over photon energy.", "The lowest plasmon is taken as the first energy at which ε₁ rises through zero with an ε₂ under 2, or under 5 if that zero is sharp. The strongest peak of energy loss can lie far higher. Over 8 eV ε₁ often grazes zero, so the plasmon can be many eV wide, and another zero could have counted. Its energy hasn't been tested against measurement."], "values": {"unscreened_plasma_energy_of_free_electrons_eV": 2.6, "least_unscreened_plasma_energy_over_polarisations_eV": 2.2, "polarisation_of_plasmon_and_onset": "across c", "lowest_plasmon_eV": 18.37, "interband_onset_eV": null, "reflectance_percent": {"450 nm": 45, "550 nm": 48, "633 nm": 47, "650 nm": 47}, "permittivity_at_633_nm": {"ε1": 5.6, "ε2": 16}, "interband_ε2": {"0.5 eV": 97, "0.75 eV": 41, "1 eV": 25, "1.25 eV": 22, "1.5 eV": 16, "2 eV": 16, "3 eV": 13, "5 eV": 12}, "colour_CIELAB": {"L*": 74, "a*": -1, "b*": 2, "C*": 2}, "sunlight_absorbed_by_an_opaque_piece_percent": 47, "daylight_through_a_10_nm_film_percent": 27, "width_of_hyperbolic_range_eV": 0.0, "absorption_of_a_small_sphere_in_water_um2_per_um3": {"400 to 700 nm": 15, "700 to 1350 nm": 7.0}, "mean_interband_ε2_from_800_to_2500_nm": 34}, "structure": {"cell": {"a": 6.871, "c": 12.367}, "sites": [["Hf", "4c", 0, 0, 0], ["Hf", "16l", 0.1635, 0.6635, 0.149], ["Si", "4a", 0, 0, 0.25], ["Si", "8h", 0.37, 0.87, 0]], "relaxed_in": "r²SCAN", "starting_structure": "a calculated one from the Alexandria database"}, "ground_state": {"method": "r²SCAN", "program": "dft", "energy_above_hull_meV_per_atom": 79, "magnetic_order": "none"}, "notes_on_the_results": {"notes": ["The free electrons' plasma energy is 2.60 eV (2.8 across c and 2.2 along c). The plasmon is given for light polarised across c, where the crystal conducts best. That polarisation's ε₁ first rises through zero at 1.60 eV, but with an ε₂ of 15 that is too damped to count as a plasmon. The lowest zero that is sharp, or has little loss, is the plasmon at 18.37 eV.", "Up to 8 eV, the mean ε₂ of the transitions between bands has a local peak of 12 at 5.0 eV. For light polarised across c, the ε₂ of the transitions between bands is already over 1 at 0.3 eV, the lowest energy that is looked at, so no onset is given. A clear window, in which it stays under 1 just above the plasmon, is looked for only where the plasmon lies under 5 eV.", "At 633 nm, depending on the polarisation, it reflects 48% across c and 45% along c, a contrast of 3 points.", "The absorption of a small sphere of it in water has no strong, clear peak between 0.5 and 5 eV, but rises to 37 μm² per μm³ by 5 eV. The sphere's plasmon needs ε₁ near −3.5 and a small ε₂.", "From 1.17 eV to 1.60 eV, ε₁ is negative for one polarisation and positive for another, and that is the widest of several such stretches. But to count as hyperbolic it has to be larger in size than ε₂ in both, and no such range is 0.05 eV wide. Within that stretch it comes nearest at 1.32 eV, where ε is −5.0 + 23i across c and 4.2 + 20i along c.", "The remaining notes are on the crystal's structure and ground state.", "Another structure of this formula, one from the Materials Project in space group P6_3/mcm, lies 41 meV per atom below the crystal."]}, "run_times": {"this_property": ["r²SCAN single point with independent-particle optics (16 atoms, 200 k-points, 100-point k-mesh for the optics, 280 bands, k·p interpolation between the k-points): 3.4 min on 4 vCPUs (Intel Xeon)."]}}